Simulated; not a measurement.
{"material": "amorphous SiO₂/largely crystalline HfO₂ with an oxide layer of 75% Dy and 25% Zr", "family": "dipole layers between amorphous silica and largely crystalline hafnia", "design": {"dopant": "Dy", "codopant": "Zr", "share": 25}, "added_cations_1e14_per_cm2": {"Dy": 5.44, "Zr": 1.81}, "method": "Learned potentials made this structure. NEP89 quenched the two films, and PET-MAD relaxed them, and then, with every mass set to 25 u, melted the middle of the stack at 5000 K, held it at 3200 K for 4.5 ps, cooled it to 1400 K in 9 ps and then to 100 K, and relaxed it. r²SCAN in our DFT code at 500 eV (PAW, Γ point, dipole correction) then relaxed it for up to 12 steps, towards 0.12 eV/Å. Atoms tagged 0 stayed where the potentials put them, and those tagged 2 moved as one body. The undoped stacks' and crystalline oxides' values were calculated beforehand in our DFT code, with the same PAW files. A threshold shift is the vacuum step of a blank, which is the same stack with a layer of HfO₂, less this stack's. The learned potential is poor for open 4f shells, so it melted Y in place of Dy, and only the DFT relaxation tells the two apart. There Dy is trivalent, with its 4f electrons held in the core, so their levels are left out of the gap.", "check_against_measurements": "This method missed its check: for six elements, differences between mean shifts were 0.32 V off, where 0.25 was allowed and predicting no change gives 0.44. That supports a large change's direction, and not its size. The other quantities are unchecked. Measured with Dy alone, in other stacks: about −0.25 V from a 1 nm cap, of which an unknown share reached the interface (Van Elshocht et al., Journal of Vacuum Science and Technology B 27, 209, 2009). No measured shift was compared for Zr.", "limits": "There is no silicon channel, gate metal or fixed charge, and the layer was put at the interface by hand. The potentials have no explicit long-range electrostatics. PET-MAD's energies favour large dipoles more than r²SCAN's do, so it probably exaggerates differences between layers. The slab's free faces can set its gap. The melt's height is fixed by an assumed volume for each oxide, which the added thickness mostly repeats.", "note": "This is one small glass. Its step scatters from glass to glass by 0.6 to 1.2 V, depending on the layer, so only the mean of many is a prediction. A state's shares are as our DFT code divides it among the atoms, and another division would give other shares.", "caution": "Some of these results are doubtful; see the notes after them.", "zero_of_the_shifts": "The blank only adds HfO₂ to HfO₂, which should shift nothing, yet its vacuum step lies 0.26 ± 0.05 V from that of the stack with no layer, for an unknown cause. So the zero of these shifts is unsure by about that much, and those from the blank were mostly more negative than the measured ones.", "threshold_shift_of_all_cells_V": {"mean": -0.361, "standard_error": 0.074, "cells": 127, "mean_from_the_stack_with_no_layer": -0.1}, "r2SCAN": {"vacuum_step_hafnia_less_silica_eV": -1.265, "slab_gap_eV": 4.319, "highest_filled_state_shares": {"Si": 0.01, "O": 0.95, "Hf": 0.01, "Dy": 0.02, "Zr": 0.0}, "lowest_empty_state_shares": {"Si": 0.0, "O": 0.4, "Hf": 0.6, "Dy": 0.0, "Zr": 0.0}, "threshold_shift_V": -0.877, "largest_force_left_eV_per_angstrom": 0.74, "dopants": {"Dy": {"effective_coordination_number": 5.25, "oxygen_bond_angstrom": 2.27, "share_of_its_oxygens_on_Si": 0.58, "share_of_its_oxygens_on_Hf": 0.46}, "Zr": {"effective_coordination_number": 4.66, "oxygen_bond_angstrom": 2.07, "share_of_its_oxygens_on_Si": 0.36, "share_of_its_oxygens_on_Hf": 0.45}}, "Si_O_Si_bridges": 40, "oxygens_on_one_Si": 16, "O_O_bonds": 0}, "structure_from_the_learned_potentials": {"cell_angstrom": [10.5, 10.5, 29.0], "elements": "Si Si O O O Si O Si Si O O Si O O Si O O O O O O Si O O Si Si Si Si O O O Si O O O O Si O Si O O O O O Si O O O Si O O Si O Si O O Si O O O Si O Si O O O O O Si O Si O Hf O Hf O O O O O O O O O Hf Hf Hf Hf O O O O O O O Hf Hf Hf O O O O O Hf Hf O O O O Hf O Hf O O O Hf O Hf Hf O Hf O O Hf O O O O Hf Hf Hf O Hf O O O O O Hf O Hf O O O Dy O O O Dy O O Dy O Dy O Zr O Dy O O Zr Dy O O O", "tags": "110100111011100001001011010000100110001000000011011111000101111100111011111111111121212121222112112221222221222212122122121212212121112121111222111111111111111111111", "positions_angstrom": [[9.313, 6.438, 11.988], [5.68, 7.542, 9.521], [6.332, 1.3, 5.174], [3.08, 4.282, 16.371], [5.314, 8.679, 8.382], [4.929, 1.329, 6.028], [4.491, 1.042, 12.088], [7.967, 3.883, 10.609], [1.43, 0.718, 16.462], [9.841, 3.925, 6.901], [6.539, 4.025, 11.42], [8.43, 1.144, 12.025], [0.999, 3.729, 11.579], [1.359, 10.039, 5.421], [8.41, 9.022, 7.368], [3.289, 8.158, 5.601], [5.456, 6.79, 6.398], [4.88, 3.655, 13.539], [3.045, 9.826, 7.614], [9.927, 9.384, 6.939], [4.383, 6.529, 9.994], [8.284, 3.799, 7.363], [2.861, 2.417, 10.239], [0.797, 9.259, 13.344], [10.483, 0.13, 6.066], [0.57, 10.248, 12.109], [7.74, 1.018, 5.949], [6.879, 6.454, 7.092], [4.402, 2.863, 6.108], [0.426, 1.409, 6.936], [7.913, 10.258, 11.198], [3.821, 6.833, 6.38], [3.861, 0.31, 5.338], [5.972, 6.061, 13.047], [0.433, 6.352, 11.912], [8.003, 7.577, 6.763], [0.567, 2.962, 7.328], [3.082, 6.84, 7.859], [1.612, 3.477, 10.111], [7.867, 2.301, 6.935], [8.279, 9.181, 8.96], [9.19, 0.723, 5.195], [6.716, 6.516, 8.711], [3.444, 5.372, 5.754], [4.472, 10.071, 8.387], [1.948, 3.514, 6.753], [8.492, 2.39, 11.011], [4.052, 0.012, 9.877], [2.856, 9.693, 5.984], [8.894, 6.67, 13.504], [8.849, 5.062, 11.242], [3.331, 5.726, 9.002], [5.831, 8.3, 10.951], [7.568, 3.458, 15.533], [8.104, 3.951, 8.955], [0.556, 2.949, 8.946], [3.469, 4.04, 6.703], [1.957, 0.398, 11.591], [7.447, 10.14, 6.73], [9.931, 0.864, 12.583], [6.162, 4.434, 12.994], [1.688, 1.915, 15.388], [1.266, 5.078, 12.532], [10.389, 9.597, 10.746], [3.98, 4.497, 8.208], [5.157, 0.792, 7.562], [2.086, 5.028, 9.719], [7.225, 1.123, 13.095], [3.328, 1.023, 10.98], [7.414, 4.981, 6.667], [8.872, 9.112, 10.466], [8.71, 7.63, 11.033], [7.832, 6.63, 19.73], [4.294, 7.504, 18.014], [7.77, 1.024, 19.616], [2.103, 5.528, 19.084], [9.481, 2.579, 20.09], [7.713, 2.42, 18.213], [7.712, 7.746, 18.113], [0.001, 10.431, 16.496], [7.248, 4.882, 18.965], [6.114, 3.153, 16.242], [2.424, 9.516, 23.817], [5.884, 7.545, 20.066], [2.422, 2.831, 22.292], [2.45, 3.657, 18.265], [5.922, 8.08, 22.297], [9.252, 9.103, 17.773], [4.172, 6.677, 21.811], [2.47, 0.03, 20.09], [9.424, 9.512, 23.822], [7.672, 9.199, 22.004], [2.422, 1.455, 23.764], [8.509, 2.132, 15.346], [4.45, 4.904, 18.616], [4.174, 0.166, 23.389], [4.199, 9.365, 15.319], [9.144, 3.893, 18.5], [2.423, 6.706, 23.767], [0.673, 9.199, 22.001], [0.675, 6.678, 21.81], [8.89, 8.642, 15.808], [0.672, 3.949, 21.999], [5.922, 2.832, 22.292], [7.674, 0.165, 23.39], [2.42, 4.264, 23.818], [7.671, 6.679, 21.811], [7.4, 4.158, 14.068], [4.171, 1.428, 21.808], [7.673, 5.415, 23.39], [0.675, 1.427, 21.806], [9.423, 2.831, 22.291], [9.417, 7.971, 20.155], [5.924, 4.26, 23.821], [4.384, 10.206, 17.97], [4.172, 5.415, 23.392], [7.674, 1.427, 21.807], [5.881, 8.964, 18.275], [0.673, 5.415, 23.389], [9.423, 6.702, 23.764], [0.891, 1.073, 19.786], [4.173, 3.95, 22.004], [2.418, 7.802, 20.206], [9.423, 8.081, 22.296], [6.059, 10.365, 19.893], [4.176, 9.202, 22.0], [9.423, 1.451, 23.76], [9.654, 5.535, 19.514], [2.424, 8.082, 22.294], [4.221, 0.884, 19.582], [0.674, 0.166, 23.388], [5.886, 8.743, 16.18], [3.941, 6.56, 19.708], [2.255, 2.723, 20.108], [5.922, 9.509, 23.826], [3.05, 7.499, 15.336], [9.423, 4.262, 23.819], [4.138, 2.37, 18.107], [5.883, 3.468, 18.327], [0.39, 7.855, 17.78], [0.677, 6.944, 19.553], [5.924, 1.45, 23.759], [7.673, 3.95, 22.002], [5.92, 6.701, 23.767], [4.222, 7.014, 12.341], [8.584, 4.389, 16.446], [6.941, 9.11, 13.764], [2.375, 9.986, 15.972], [0.016, 3.378, 15.4], [5.744, 5.94, 15.858], [5.11, 0.634, 15.05], [7.374, 0.12, 15.334], [0.458, 3.744, 17.602], [4.104, 2.609, 15.141], [2.791, 5.55, 12.548], [5.897, 10.026, 12.364], [9.627, 0.068, 19.299], [7.309, 7.176, 14.828], [5.898, 2.459, 20.093], [1.638, 1.445, 17.904], [4.005, 6.132, 16.473], [0.719, 8.471, 15.29], [0.718, 4.698, 13.999], [4.324, 8.986, 13.322], [7.508, 10.323, 17.754]]}, "structure_after_r2SCAN": {"cell_angstrom": [10.5, 10.5, 29.0], "elements": "Si Si O O O Si O Si Si O O Si O O Si O O O O O O Si O O Si Si Si Si O O O Si O O O O Si O Si O O O O O Si O O O Si O O Si O Si O O Si O O O Si O Si O O O O O Si O Si O Hf O Hf O O O O O O O O O Hf Hf Hf Hf O O O O O O O Hf Hf Hf O O O O O Hf Hf O O O O Hf O Hf O O O Hf O Hf Hf O Hf O O Hf O O O O Hf Hf Hf O Hf O O O O O Hf O Hf O O O Dy O O O Dy O O Dy O Dy O Zr O Dy O O Zr Dy O O O", "tags": "110100111011100001001011010000100110001000000011011111000101111100111011111111111121212121222112112221222221222212122122121212212121112121111222111111111111111111111", "positions_angstrom": [[9.514, 6.397, 11.826], [5.685, 7.532, 9.504], [6.332, 1.3, 5.174], [3.356, 3.626, 15.705], [5.314, 8.679, 8.382], [4.929, 1.329, 6.028], [4.401, 1.225, 12.182], [8.052, 3.836, 10.563], [1.61, 0.146, 15.874], [9.841, 3.925, 6.901], [6.563, 3.939, 11.24], [8.508, 1.102, 11.956], [1.072, 3.673, 11.59], [1.359, 10.039, 5.421], [8.41, 9.022, 7.368], [3.289, 8.158, 5.601], [5.456, 6.79, 6.398], [5.013, 3.924, 13.516], [3.045, 9.826, 7.614], [9.927, 9.384, 6.939], [4.396, 6.523, 9.969], [8.284, 3.799, 7.363], [2.898, 2.428, 10.161], [0.786, 9.035, 13.02], [10.483, 0.13, 6.066], [0.621, 10.191, 11.936], [7.74, 1.018, 5.949], [6.879, 6.454, 7.092], [4.402, 2.863, 6.108], [0.426, 1.409, 6.936], [7.991, 10.238, 11.14], [3.821, 6.833, 6.38], [3.861, 0.31, 5.338], [6.427, 6.011, 12.861], [0.632, 6.323, 11.658], [8.003, 7.577, 6.763], [0.567, 2.962, 7.328], [3.082, 6.84, 7.859], [1.635, 3.466, 10.071], [7.867, 2.301, 6.935], [8.279, 9.181, 8.96], [9.19, 0.723, 5.195], [6.716, 6.516, 8.711], [3.444, 5.372, 5.754], [4.472, 10.071, 8.387], [1.948, 3.514, 6.753], [8.621, 2.373, 10.979], [4.168, 0.061, 9.909], [2.856, 9.693, 5.984], [9.353, 6.594, 13.417], [8.926, 5.03, 11.195], [3.329, 5.726, 9.003], [5.932, 8.244, 10.917], [7.967, 3.048, 15.002], [8.104, 3.951, 8.955], [0.556, 2.949, 8.946], [3.469, 4.04, 6.703], [1.999, 0.39, 11.488], [7.447, 10.14, 6.73], [10.017, 0.803, 12.501], [6.391, 4.38, 12.816], [1.892, 1.319, 14.762], [1.462, 5.098, 12.38], [10.45, 9.648, 10.532], [3.98, 4.497, 8.208], [5.157, 0.792, 7.562], [2.042, 5.015, 9.641], [7.261, 1.092, 12.989], [3.363, 1.066, 10.953], [7.414, 4.981, 6.667], [8.938, 9.104, 10.412], [8.855, 7.617, 10.987], [8.136, 6.024, 19.065], [4.588, 6.859, 17.322], [8.004, 0.501, 19.031], [2.399, 4.908, 18.468], [9.805, 2.019, 19.457], [8.059, 1.829, 17.544], [7.993, 7.177, 17.478], [0.134, 10.077, 16.218], [7.559, 4.263, 18.399], [6.52, 2.519, 15.588], [2.741, 8.932, 23.147], [6.186, 6.95, 19.425], [2.739, 2.248, 21.622], [2.82, 3.052, 17.605], [6.239, 7.496, 21.627], [9.589, 8.59, 17.387], [4.489, 6.093, 21.141], [2.713, -0.584, 19.447], [9.741, 8.928, 23.152], [7.989, 8.615, 21.335], [2.739, 0.871, 23.094], [9.006, 1.797, 14.797], [4.721, 4.275, 17.93], [4.491, -0.418, 22.719], [4.392, 8.911, 15.154], [9.483, 3.314, 17.883], [2.74, 6.122, 23.097], [0.99, 8.615, 21.332], [0.992, 6.094, 21.14], [9.102, 8.345, 15.384], [0.989, 3.365, 21.329], [6.24, 2.248, 21.622], [7.991, -0.419, 22.72], [2.737, 3.68, 23.148], [7.988, 6.095, 21.141], [7.72, 3.835, 13.609], [4.488, 0.844, 21.138], [7.99, 4.831, 22.72], [0.992, 0.843, 21.136], [9.74, 2.247, 21.621], [9.734, 7.408, 19.457], [6.241, 3.676, 23.151], [4.596, 9.574, 17.313], [4.489, 4.832, 22.723], [7.991, 0.843, 21.137], [6.171, 8.375, 17.778], [0.99, 4.831, 22.72], [9.74, 6.118, 23.095], [1.177, 0.512, 19.118], [4.49, 3.366, 21.334], [2.727, 7.209, 19.525], [9.74, 7.497, 21.626], [6.228, 9.815, 19.314], [4.493, 8.618, 21.33], [9.74, 0.867, 23.09], [9.962, 4.963, 18.883], [2.741, 7.498, 21.625], [4.429, 0.329, 18.936], [0.991, -0.418, 22.718], [6.252, 8.339, 15.748], [4.222, 5.948, 19.019], [2.661, 2.092, 19.461], [6.239, 8.926, 23.156], [4.008, 6.931, 14.649], [9.74, 3.678, 23.149], [4.523, 1.764, 17.442], [6.23, 2.899, 17.638], [0.622, 7.253, 17.106], [1.0, 6.337, 18.874], [6.241, 0.866, 23.089], [7.99, 3.366, 21.332], [6.237, 6.117, 23.097], [4.487, 6.866, 12.366], [8.963, 3.968, 15.937], [7.193, 8.894, 13.439], [2.431, 9.302, 15.461], [0.458, 3.02, 14.818], [6.432, 5.28, 15.738], [5.41, 0.126, 14.597], [7.724, -0.188, 15.074], [0.801, 3.143, 17.0], [4.378, 2.059, 14.34], [3.0, 5.41, 12.244], [5.966, 9.935, 12.378], [9.89, -0.498, 18.899], [7.547, 6.862, 14.633], [6.256, 1.904, 19.434], [2.065, 0.893, 17.28], [4.561, 5.363, 15.764], [0.53, 7.714, 14.597], [0.956, 4.942, 13.917], [4.327, 8.927, 13.054], [7.796, 9.754, 17.355]]}, "notes_on_the_results": {"known_limit": "Where our DFT code holds a lanthanide's 4f shell in the core, it uses pslibrary's PAW files with an added f projector. That projector was set by agreement with VASP, so a repeat in VASP isn't wholly independent. "}, "run_times": ["melt and quench of 2 cells with the learned potential PET-MAD, 64 runs (165 atoms): 3,005 to 5,240 s each on 4 vCPUs (AMD EPYC).", "r²SCAN relaxation in our DFT code, 128 runs (165 atoms): 149 to 958 s each on 16 vCPUs (AMD EPYC, Intel Xeon).", "HSE06 single point in our DFT code, 4 runs (165 atoms): 611 to 1,019 s each on 16 vCPUs (AMD EPYC, Intel Xeon)."]}